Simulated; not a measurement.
{"formula": "MnPtAuZn", "space_group": "P4mm", "property": "magnetic ground state among collinear orders", "method": {"name": "r²SCAN", "program": "dft", "known_error": "On metals of V to Ni other than oxides and halides in our tests, it told rightly whether a magnet has a net moment or is an antiferromagnet in 82 of 96, made strong magnets' net moments 14% too large on average, and gave moments to 13 of 22 that have no magnetic order. Its competing phases and elements may have used any of our builds. Put on one zero, their energies agreed within 0.13 meV per atom in nine of ten, but about one magnetic run in fifty ended in another state."}, "notes": ["The moments are spins alone, and a site's is that within a sphere whose radius is about 0.4 of its atom's shortest bond.", "The values with spin–orbit coupling rest on a further run, with no atom moved and the spins started along c. All the others leave it out.", "Plain r²SCAN's moments in the antiferromagnetic metals that we tested were about right where the measured ones are large, but 1 to 2 μB too high where those are about 2 μB or less. Plain r²SCAN also gives moments, small or large, to many metals that have no magnetic order."], "caution": "Some of these results are doubtful; see the notes after them.", "values": {"magnetic_order": "antiferromagnetic", "kind_of_order_is_decided_in_this_method": true, "net_moment_μB_per_formula_unit": 0.0, "site_moments_μB": {"Mn": [4.06, -4.06]}, "with_spin_orbit": {"sizes_of_spin_moments_μB": {"Mn": 4.05}}, "without_it_on_the_same_k_points": {"sizes_of_spin_moments_μB": {"Mn": 4.07}}, "list_of_orders": [{"order": "the ground state's order (spins opposed in all of the Mn–Mn pairs at 2.91 Å, none at 4.11 Å and all at 7.22 Å)", "energy_meV_per_magnetic_atom": -91}, {"order": "spins opposed in half of the Mn–Mn pairs at 2.91 Å, all at 4.11 Å and none at 7.22 Å", "energy_meV_per_magnetic_atom": -11.6}, {"order": "parallel spins", "energy_meV_per_magnetic_atom": 0}, {"order": "spins opposed in all of the Mn–Mn pairs at 2.91 Å, none at 4.11 Å and none at 7.22 Å", "energy_meV_per_magnetic_atom": 1.8}]}, "structure": {"cell": {"a": 2.87, "c": 7.367}, "sites": [["Mn", "1a", 0, 0, 0], ["Pt", "1b", 0.5, 0.5, 0.2397], ["Au", "1b", 0.5, 0.5, 0.7324], ["Zn", "1a", 0, 0, 0.4741]], "relaxed_in": "r²SCAN", "starting_structure": "a calculated one from the Alexandria database"}, "ground_state": {"method": "r²SCAN", "program": "dft", "energy_above_hull_meV_per_atom": 8}, "notes_on_the_results": {"notes": ["By their coarse meshes of k-points, the list's energies can be several meV off.", "Spins are opposed in all of the Mn–Mn pairs at 2.87 Å and in none at 4.06 Å. The spins form alternating (111) layers, 2.0 Å apart.", "This is the lowest state found from eight collinear starts. The list's distances and energies, per Mn, are from rougher runs with fewer k-points, on the structure relaxed from parallel spins. With the two compared states relaxed and with the full k-points, this state lies 101 meV per Mn below parallel spins. The list leaves out further states, from +13.4 up."]}}